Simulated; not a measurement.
{"formula": "Fr6Co2O5", "space_group": "Cm", "property": "refractive index and optical absorption", "method": {"name": "r²SCAN+U+rVV10 by independent particles, moved to HSE06's gap, without excitons, local fields, phonons or spin–orbit coupling", "program": "dft", "known_error": "We have no test on magnets, and in our tests on 54 other crystals with direct gaps over 1.2 eV, it missed the refractive index measured below the gap by 3% on average."}, "notes": ["In a magnet one shift for all transitions is crude, and those within an ion's own shell, which colour many such crystals, are missing.", "The onsets share the error of HSE06's gap. In our tests on 44 magnetic insulators of 3d metals, HSE06 missed the measured gap, mostly an edge of absorption, by 0.7 eV on average, and was usually too wide.", "The remaining notes are on the crystal's structure and ground state.", "Nearly all the compounds of Fr from which the hull is built are copies of like elements' compounds, so a missing competing phase is likelier than usual.", "In our tests on oxides, the gap in r²SCAN with a U missed measured ones by 0.5 eV on average, and was about as often too wide as too narrow.", "r²SCAN+U+rVV10 can choose the wrong magnetic order, or give one to a crystal that really has none."], "caution": "Some of these results are doubtful; see the notes after them.", "structure": {"cell": {"a": 7.507, "b": 12.489, "c": 7.414, "beta": 96.58}, "sites": [["Fr", "2a", 0, 0, 0], ["Fr", "2a", 0.2885, 0, 0.5987], ["Fr", "4b", 0.1394, 0.2877, 0.8055], ["Fr", "4b", 0.1377, 0.2623, 0.3064], ["Co", "2a", 0.4397, 0, 0.1207], ["Co", "2a", 0.8337, 0, 0.5011], ["O", "2a", 0.6149, 0, 0.3343], ["O", "4b", 0.3503, 0.1292, 0.0343], ["O", "4b", 0.4303, 0.3703, 0.5759]], "relaxed_in": "r²SCAN+U+rVV10 (U = 2.3 eV on Co)", "starting_structure": "a guess, made by putting other elements into another crystal's structure, with its cell estimated from like compounds, by learned potentials and a fit to DFT's volumes"}, "values": {"refractive_index_at_long_wavelengths": 1.98, "electronic_permittivity": 3.91, "refractive_index_at_589_nm": 2.06, "refractive_index_at_589_nm_by_polarisation": {"at 30° from c": 2.03, "along b": 2.05, "at 36° from a": 2.11}, "birefringence_at_long_wavelengths": 0.048, "birefringence_at_589_nm": 0.071, "abbe_number": null, "onset_of_direct_absorption_at_1_per_μm_eV": 2.7, "onset_above_band_gap_eV": 0.62, "onset_of_direct_absorption_at_10_per_μm_eV": 3.77, "direct_absorption_at_589_nm_per_μm": 0.011, "efficiency_of_an_ideal_solar_cell_0.5_μm_thick_by_direct_absorption_percent": 7.1}, "ground_state": {"method": "r²SCAN+U+rVV10", "program": "dft", "energy_above_hull_meV_per_atom": 9, "magnetic_order": "antiferromagnetic"}, "notes_on_the_results": {"notes": ["Every transition is moved up by 0.68 eV, which makes the least direct gap 2.09 eV, as in HSE06. That is also its band gap, to within 0.02 eV.", "The transition across r²SCAN+U+rVV10's least direct gap is weak: its Kane energy 2|p|²/m is 0.02 eV, as a mean over polarisations. That is summed over the 2 transitions within about 0.03 eV of the lowest. The first transition at that point whose mean Kane energy is 1 eV or more lies 2.26 eV higher.", "Direct absorption that is under 1 per μm, but can still matter in a thick piece, begins at the least direct gap of 2.09 eV.", "Some polarisation reaches 1 per μm at 2.65 eV, and at 3.02 eV all of them do, a spread of 0.37 eV. The first polarisation lies at 39° from a and the last at 25° from c, 82° apart.", "Up to 9 eV, the mean ε₂, smoothed by 0.1 eV, has a peak of 3.2 at 5.9 eV.", "Light of 589 nm lies above the direct gap, so the index there is the real part of a complex one, which we haven't tested and which can change fast with the wavelength. The mean index rises by 0.0909 from 656 to 486 nm, for an Abbe number of 11.7, which doesn't count, since the crystal absorbs at or near those wavelengths.", "Sunlight (AM1.5G) offers 12.9 mA/cm² above the band gap of 2.08 eV, of which a film 500 nm thick on a mirror, with no reflection at its front, absorbs 4.4. With only the radiative loss of a perfect absorber with that gap, a film's efficiency would be 7.1%."]}, "run_times": {"this_property": ["HSE06 single point with band energies (26 atoms, 8 k-points, bands at 1 k-point, spin-polarised): 70 s on 32 vCPUs (Intel Xeon).", "r²SCAN+U+rVV10 single point with independent-particle optics, 2 runs (26 atoms, 64 k-points, spin-polarised): 4.4 min (1 k-point for the optics, 60 empty bands) and 2.1 h (144 empty bands, k·p interpolation between the k-points) on 16 vCPUs (Intel Xeon).", "Together these used 36 vCPU-hours."]}}